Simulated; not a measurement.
{"film": "amorphous Zn₂SiO₄", "guest": "Li", "charge": "+1", "method": "Plane-wave PAW DFT in our DFT code, at Γ, in fixed periodic cells with one added atom of the guest. Many starts were proposed by a learned potential, and r²SCAN found every structure here, with a cutoff of 330 eV, coarse grids and a held total spin. Energies are single points at those structures, with a free spin and the program's search for lower electronic states, in r²SCAN, r²SCAN+rVV10 and PBEsol at 570 eV, and in HSE06 and DD-PBE0 at 510 eV. (The cutoffs are smooth, and the program's warnings quote their upper ends, 10% higher.) Another method may prefer another site, spin or path than r²SCAN's. DD-PBE0 is PBE0 with 1/ε∞ of exact exchange, here 0.32. A full shell with a wide gap was tested for a magnetic state only in r²SCAN. There is no spin–orbit coupling, and no thermal or zero-point term. A cell's highest filled and lowest empty Kohn–Sham levels are given where they lie at the guest, shifted for its images, which can put them outside the gap.", "cells": "The film is modelled by 5 periodic cells, with no surface, which were chosen from 8 for a low energy and a wide gap. They were quenched from the melt, with springs to keep hot anions from pairing: 5 by the learned potential NEP89, under 1 GPa, at a median of about 8 K/ps. The learned potential PET-MAD-S 1.6 then annealed each briefly and kept whichever of 320 or more local disturbances lowered it, and r²SCAN+rVV10 relaxed it to zero stress. This record uses 2 of them.", "check_against_measurements": "This film and charge haven't been checked. In the method's main check, which it missed, singly charged ions' barriers in SiO₂ and As₂Se₃ were about a quarter too low. Six looser comparisons were from 56% too low to 31% too high, and four disputed or doubtful measurements were missed by factors of 2 to 9.", "known_errors": "Cells' barriers scatter by a median 21% of their mean. A missed chain leaves a barrier too high, and a missed site too low. Searched twice as hard from another seed, 11 barriers under 2.8 eV moved by a mean of 7% (37% at worst). Higher ones are usually too high: 11 moved by a mean of 12% (39% at worst), mostly downwards. The RPA, at r²SCAN's structures, differed from 113 full shells' barriers by a mean of 4%, and VASP's r²SCAN from 14 barriers by 1%. In cells four times as large, 9 barriers at charge +1 moved by a mean of 1.4%, and 3 other saddles weren't found again. Real films have rarer and deeper traps, and other defects, than a few small cells do.", "film_alone": {"atoms_in_a_cell": {"O": 64, "Si": 16, "Zn": 32}, "density_g_per_cm3": 4.56, "r²SCAN_permittivity_at_Γ_as_a_median_of_three_cells": {"static": 9.92, "optical": 3.15}, "gap_at_Γ_eV": {"r²SCAN": 2.85, "r²SCAN+rVV10": 2.79, "PBEsol": 2.27, "HSE06": 4.15, "DD-PBE0": 5.62}}, "definitions": "A cell's barrier is the highest top on the lowest chain of hops found that takes the guest from its lowest site to a site at least 10 Å away, and counts from the lowest site. The search, in r²SCAN, pulled the guest from the low sites in many directions, ran elastic bands between some of them, converged the saddles that mattered, and relaxed to both sides of each. The other methods were run only at the first site and r²SCAN's one or two highest tops, so they can miss their own highest. It's that atom's own barrier, with no field and no other defect. The charge is the whole cell's, and the barrier has no correction for its images. The film's strain energy is that of its atoms as they stand, with the guest taken away, over the untouched film. Its lasting change compares the last site with the first, each emptied and relaxed. Two of the film's atoms count as bonded up to 0.33 Å over their covalent radii's sum, unless both are Si, Ge, B or P and they share two or more N, O or C neighbours. A bond is listed as broken or made only if their distance also changes by over 0.5 Å, and a metal's contacts with metals, Si or Ge aren't listed.", "this_charge's_mean_energy_over_the_stablest_at_mid-gap_eV": {"r²SCAN": 0.0, "HSE06": 0.0}, "mean_barrier_eV": {"r²SCAN": 1.13, "r²SCAN+rVV10": 1.12, "PBEsol": 1.06, "HSE06": 1.15, "DD-PBE0": 1.17}, "methods_spread_percent_of_r²SCAN's": 10, "methods_agree_on_the_cells'_order": true, "rates": {"about": "log₁₀ of the rate a second of such a move, from each method's mean barrier, with an assumed prefactor of 10¹³ a second, no field, and the film and the charge unchanged. An error of 0.2 eV is 1.5 powers of ten at 400 °C.", "100 °C": {"r²SCAN": -2.3, "r²SCAN+rVV10": -2.1, "PBEsol": -1.3, "HSE06": -2.5, "DD-PBE0": -2.8, "r²SCAN's_slowest_and_fastest_cells": [-4.5, 0.1]}, "400 °C": {"r²SCAN": 4.5, "r²SCAN+rVV10": 4.6, "PBEsol": 5.1, "HSE06": 4.4, "DD-PBE0": 4.2, "r²SCAN's_slowest_and_fastest_cells": [3.3, 5.9]}}, "by_cell": {"cell 1": {"search": "319 pulls and 20 bands met 98 sites and 37 converged saddles, in 9,484 force calls, of which the last 3,829 gained little or nothing.", "barrier_eV": {"r²SCAN": 1.3, "r²SCAN+rVV10": 1.3, "PBEsol": 1.21, "HSE06": 1.28, "DD-PBE0": 1.29, "RPA on r²SCAN's orbitals, at Γ only, with a screening cutoff of 400 eV": 1.34}, "r²SCAN": {"lowest_site": {"film's_bonds_changed": {"broken": {"Zn–O": 2}, "made": {"Zn–O": 4}}, "neighbours_Å": "O 1.92, O 1.95, O 2.05, O 2.06, O 2.19", "guest's_Bader_charge_e": 0.9, "cell's_moment_μB": 0, "film's_strain_energy_eV": 0.92, "atoms_within_3.6_Å_of_the_guest_xyz": "O -1.35 -0.28 -1.34; O -0.95 1.24 1.18; O 1.12 -1.67 -0.40; O 0.97 1.56 -0.94; O 0.14 -0.89 1.99; Si -0.92 0.24 2.49; Zn 0.47 0.50 -2.59; Si 2.21 1.76 0.12; Zn -0.08 -2.70 0.90; O 2.86 0.28 0.35; Si 2.59 -1.32 0.16; Si -2.22 -1.62 -0.98; O -1.98 -2.17 0.53; Zn -2.77 1.13 -1.39; O 1.73 2.39 1.53; Si -1.92 2.56 1.13; Zn -0.15 3.22 -1.43"}, "highest_top": {"distance_from_the_lowest_site_Å": 3.2, "film's_bonds_changed_since_then": {"broken": {"Zn–O": 4}, "made": {"Zn–O": 3}}, "neighbours_Å": "O 1.81, O 1.87, O 2.09, O 2.35", "guest's_Bader_charge_e": 0.9, "cell's_moment_μB": 0, "film's_strain_energy_eV": 1.79, "atoms_within_3.6_Å_of_the_guest_xyz": "O 0.51 0.98 -1.43; O -0.67 0.63 1.63; O 1.22 -1.46 -0.87; O -1.20 -1.82 0.90; Si 1.10 -0.37 -2.10; Si -1.55 -0.70 2.04; Zn 0.43 -2.74 0.70; Zn 0.99 1.14 2.50; O -2.57 -0.06 -1.78; Zn -0.96 1.02 -2.84; O 3.19 0.58 0.09; Zn -1.94 2.21 1.48; O -0.04 -0.78 -3.21; O 1.97 -0.59 2.62; Zn -1.76 -1.59 -2.57; O -3.07 -0.26 1.78; Zn 3.30 -1.22 0.60"}, "hops": [{"top_eV": 1.24, "neighbours_at_the_top_Å": "O 1.71, O 1.81, O 1.91", "next_site_eV": 0.05, "neighbours_there_Å": "O 1.92, O 1.97, O 2.05, O 2.06, O 2.18", "guest_moves_Å": 0.0, "film's_largest_move_Å": 0.6, "lesser_sites_passed": 2}, {"top_eV": 1.28, "neighbours_at_the_top_Å": "O 1.84, O 1.98, O 2.01, O 2.18, O 2.33, Zn 2.44, Zn 2.53", "next_site_eV": 0.35, "neighbours_there_Å": "O 1.85, O 1.90, O 2.01, Zn 2.75, Zn 3.00", "guest_moves_Å": 4.0, "film's_largest_move_Å": 0.7, "lesser_sites_passed": 1}, {"top_eV": 1.3, "neighbours_at_the_top_Å": "O 1.81, O 1.87, O 2.09, O 2.35", "next_site_eV": 0.37, "neighbours_there_Å": "O 1.82, O 1.93, O 2.00, O 2.18", "guest_moves_Å": 3.0, "film's_largest_move_Å": 1.8, "lesser_sites_passed": 2}, {"top_eV": 1.29, "neighbours_at_the_top_Å": "O 1.80, O 1.89, O 1.89, O 2.52", "next_site_eV": 0.31, "neighbours_there_Å": "O 1.96, O 1.98, O 2.06, O 2.43", "guest_moves_Å": 7.5, "film's_largest_move_Å": 1.8, "lesser_sites_passed": 6}, {"top_eV": 0.87, "neighbours_at_the_top_Å": "O 1.77, O 2.12, O 2.14, Zn 2.66", "next_site_eV": 0.08, "neighbours_there_Å": "O 1.95, O 1.97, O 1.99, O 2.13", "guest_moves_Å": 0.1, "film's_largest_move_Å": 1.4, "lesser_sites_passed": 2}, {"top_eV": 1.23, "neighbours_at_the_top_Å": "O 1.80, O 1.81, O 2.22, O 2.30, Zn 2.60", "next_site_eV": 0.58, "neighbours_there_Å": "O 1.92, O 2.01, O 2.03, O 2.14", "guest_moves_Å": 4.0, "film's_largest_move_Å": 2.3}], "film's_bonds_changed_at_the_end": {"broken": {"Zn–O": 7}, "made": {"Zn–O": 4}}, "lasting_change_in_the_film_eV": 0.79}}, "cell 2": {"search": "200 pulls and 20 bands met 41 sites and 10 converged saddles, in 4,408 force calls, of which the last 3,592 gained little or nothing.", "barrier_eV": {"r²SCAN": 0.95, "r²SCAN+rVV10": 0.94, "PBEsol": 0.92, "HSE06": 1.02, "DD-PBE0": 1.05}, "r²SCAN": {"lowest_site": {"film's_bonds_changed": "none", "neighbours_Å": "O 1.85, O 1.87, O 1.98, O 2.40", "guest's_Bader_charge_e": 0.9, "cell's_moment_μB": 0, "film's_strain_energy_eV": 0.66, "atoms_within_3.6_Å_of_the_guest_xyz": "O 0.42 0.30 1.77; O 1.46 -1.14 -0.25; O -1.92 -0.24 -0.39; O -0.64 1.67 -1.60; Si -1.96 1.41 -0.62; O -1.59 2.07 0.82; Zn 2.77 0.49 -0.04; Si 1.32 -1.90 -1.69; O -0.19 -1.71 -2.31; Zn 1.06 2.11 1.68; O 1.91 2.20 -0.11; Zn 1.65 -1.75 1.79; Si -0.52 -0.33 2.94; Zn -1.83 -2.04 -1.25; O -2.09 -0.21 2.63; O -0.02 -1.89 2.88; Zn 0.87 3.01 -1.50; Zn -3.27 -0.59 1.07"}, "highest_top": {"distance_from_the_lowest_site_Å": 2.4, "film's_bonds_changed_since_then": "none", "neighbours_Å": "O 1.99, O 2.08, O 2.19, O 2.33, O 2.35, Zn 2.42, Zn 2.51, O 2.53", "guest's_Bader_charge_e": 0.91, "cell's_moment_μB": 0, "film's_strain_energy_eV": 1.21, "atoms_within_3.6_Å_of_the_guest_xyz": "O 0.54 1.25 1.46; O -1.94 0.75 0.05; O 0.75 -1.74 -1.10; O 0.19 -1.89 1.36; O 0.47 1.90 -1.30; Zn -0.61 2.32 0.29; Zn 1.74 -0.27 1.78; O 2.52 -0.16 -0.02; Si -0.07 -2.69 -0.02; Si 2.28 -1.22 -1.20; Zn -2.23 0.48 -1.78; O -1.59 -2.62 -0.65; O -0.68 0.51 -3.14; Zn -0.42 1.05 3.22; Si 0.29 1.84 -2.88; Si -3.23 0.44 1.07; Zn 2.03 2.59 1.41"}, "hops": [{"top_eV": 0.95, "neighbours_at_the_top_Å": "O 1.99, O 2.08, O 2.19, O 2.33, O 2.35, Zn 2.42, Zn 2.51, O 2.53", "next_site_eV": 0.12, "neighbours_there_Å": "O 1.79, O 1.85, O 1.85, O 2.09, Zn 2.45", "guest_moves_Å": 4.4, "film's_largest_move_Å": 0.3}, {"top_eV": 0.84, "neighbours_at_the_top_Å": "O 1.93, O 1.95, O 2.03, O 2.22, Zn 2.65", "next_site_eV": 0.36, "neighbours_there_Å": "O 2.01, O 2.01, O 2.06, O 2.35", "guest_moves_Å": 5.2, "film's_largest_move_Å": 0.6, "lesser_sites_passed": 1}, {"top_eV": 0.87, "neighbours_at_the_top_Å": "O 1.85, O 1.98, O 2.01, O 2.33, Si 2.35", "next_site_eV": 0.81, "neighbours_there_Å": "O 1.86, O 1.86, O 2.05, O 2.05", "guest_moves_Å": 2.1, "film's_largest_move_Å": 0.6}], "film's_bonds_changed_at_the_end": "none", "lasting_change_in_the_film_eV": 0.0}}}, "doubts": ["Some of these results are doubtful; see the notes after them."], "notes_on_the_results": {"doubts": ["In cell 1 the guest leaves the film damaged, so a lower way probably exists, which may be a collective one."]}, "run_times": ["further relaxations at one charge, in r²SCAN at the searches' cutoff, in our DFT code, 2 runs (113 atoms): 1,252 to 1,472 s each on 8 vCPUs (AMD EPYC).", "a stretch of the search for hops, in r²SCAN at the searches' cutoff, in our DFT code, 4 runs (113 atoms): 3,316 to 7,356 s each on 8 vCPUs (AMD EPYC).", "a stretch of the search for hops, in r²SCAN at the searches' cutoff, in our DFT code, 2 runs (113 atoms): 1,418 to 7,508 s each on 16 vCPUs (Intel Xeon).", "single points in r²SCAN, with the search for lower states, in our DFT code, 6 runs (112 to 113 atoms): 104 to 781 s each on 8 vCPUs (AMD EPYC, Intel Xeon).", "single points in r²SCAN, then r²SCAN+rVV10, then PBEsol, with the search for lower states, in our DFT code, 6 runs (113 atoms): 53 to 254 s each on 8 vCPUs (AMD EPYC, Intel Xeon).", "single points in HSE06, then DD-PBE0, with the search for lower states, in our DFT code (113 atoms): 14 s on one H100.", "single points in HSE06, then DD-PBE0, with the search for lower states, in our DFT code, 2 runs (113 atoms): 152 to 246 s each on 16 vCPUs (AMD EPYC, Intel Xeon).", "relaxations of the film with the guest taken out, in r²SCAN at the searches' cutoff, in our DFT code, 2 runs (112 atoms): 164 to 752 s each on 4 vCPUs (AMD EPYC, Intel Xeon).", "single point with r²SCAN, then the RPA, in our DFT code, 3 runs (113 atoms): 36 s each on one H100.", "bands that could complete a lower chain, in r²SCAN at the searches' cutoff, in our DFT code (113 atoms): 17 s on one H100.", "single points in HSE06, then DD-PBE0, with the search for lower states, in our DFT code, 3 runs (113 atoms): 13 to 14 s each on one H200."]}